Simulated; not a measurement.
{"formula": "YAl3N4", "space_group": "Cm", "property": "a dopant's or impurity's charge states, levels and formation energy", "of": {"defect": "K on Y's site"}, "series": ["Guests on Y's site in YAl3N4 (Cm)", "K on Y's site in different crystals"], "results": {"r²SCAN": {"method": {"name": "r²SCAN supercell at one k-point, searched from several starting structures in PBEsol, corrected for its size, and set against HSE06's band edges, with the energies of the states that are stable or nearly so from a larger supercell of 144 atoms", "program": "VASP 6.6.1 for the supercells and the alignment of the band edges, and our DFT code for the host's permittivities, gap in HSE06 and competing phases, with our own scripts for the search, the relaxations and the size correction", "known_error": "As it's run here, against 16 measured levels of s and p elements on a site (12 in Si or Ge), this method was 0.09 eV off on average, or 7% of the gap (34% at worst), where guessing mid-gap is 31% off. That passed our mark. It gave no value for 2 more. The tests of the method as it's run here weren't blind: the calculation, and our rules for which values count, were refined after results on those cases had been seen, though nothing was fitted to them. Formation energies were checked only for 8 interstitial 3d metals in Si, and were 0.43 eV (16%) from measured ones on average, and mostly too low.", "formation_energies": "They are VASP's, all raised by 0.02 eV, which is our DFT code's difference from it on single points at a charge of −1, each with its own elements. That is because VASP's PAW files here are lighter. At a charge of +4 the shifted energy still lies about 0.12 eV above our DFT code's."}, "values": {"host_band_gap_in_HSE06_eV": 3.71, "stable_charges": null, "transition_levels": [{"charges": "+4/+3", "above_valence_band_eV": 0.38, "below_conduction_band_eV": 3.33}, {"charges": "+3/+2", "above_valence_band_eV": null, "below_conduction_band_eV": null}, {"charges": "+2/+1", "above_valence_band_eV": null, "below_conduction_band_eV": null}, {"charges": "+1/0", "above_valence_band_eV": 1.14, "below_conduction_band_eV": 2.57}, {"charges": "0/-1", "above_valence_band_eV": 1.54, "below_conduction_band_eV": 2.17}, {"charges": "-1/-2", "above_valence_band_eV": 1.99, "below_conduction_band_eV": 1.72}], "formation_energy_with_fermi_level_at_valence_band_top_eV": {"+4": 1.62, "+3": 1.99, "+2": null, "+1": 3.79, "0": 4.93, "-1": 6.47, "-2": 8.46}, "formation_energy_with_fermi_level_in_mid_gap_eV": 4.62, "growth_for_these_energies": {"favours_the_defect": "most", "chemical_potentials_from_elements_at_0_K_eV": {"K": 0.0, "Y": -2.89}, "in_equilibrium_with": ["the phases into which the crystal would decompose, in its place", "elemental K", "N₂ gas at 1000 K and 1 bar", "solid YN from the Materials Project"]}, "unpaired_electrons": {"+4": 0, "+3": 1, "+2": 0, "+1": 1, "0": 2, "-1": 1, "-2": 0}, "capture_of_a_carrier": {"charge_before": -2, "captures": "hole", "zero_phonon_line_eV": 1.99, "relaxation_energy_eV": 0.53, "mean_phonon_energy_meV": null, "huang_rhys_factor": null, "classical_barrier_to_nonradiative_capture_eV": 0.99, "emission_peak_if_radiative_eV": 1.46, "emission_width_at_300_K_eV": null}}, "bader_charges": {"method": "Bader's partition of r²SCAN's density in our DFT code, on VASP's structures and spins, in units of e. They are usually much smaller than formal charges.", "by_the_cell's_charge": {"+4": {"guest": 0.74, "atom_that_it_replaces": 1.93, "nearest_neighbours": [{"element": "Al", "count": 3, "mean_charge": 2.44, "in_the_perfect_crystal": 2.48}, {"element": "N", "count": 5, "mean_charge": -1.57, "in_the_perfect_crystal": -2.31}]}, "+3": {"guest": 0.74, "atom_that_it_replaces": 1.93, "nearest_neighbours": [{"element": "N", "count": 4, "mean_charge": -1.83, "in_the_perfect_crystal": -2.27}]}, "+1": {"guest": 0.72, "atom_that_it_replaces": 1.93, "nearest_neighbours": [{"element": "N", "count": 4, "mean_charge": -2.01, "in_the_perfect_crystal": -2.27}]}, "0": {"guest": 0.71, "atom_that_it_replaces": 1.93, "nearest_neighbours": [{"element": "N", "count": 4, "mean_charge": -2.02, "in_the_perfect_crystal": -2.27}]}, "−1": {"guest": 0.69, "atom_that_it_replaces": 1.93, "nearest_neighbours": [{"element": "N", "count": 4, "mean_charge": -2.17, "in_the_perfect_crystal": -2.27}]}, "−2": {"guest": 0.67, "atom_that_it_replaces": 1.93, "nearest_neighbours": [{"element": "N", "count": 4, "mean_charge": -2.3, "in_the_perfect_crystal": -2.27}]}}}, "second_code": {"method": "Our DFT code repeated the stable states in r²SCAN as single points on VASP's structures and spins, with its own PAW files and its own energies of the elements. It then searched each for a lower electronic state, with the spin free and the atoms held. The structures, the band edges, any change in a larger supercell and any hydrogen-like estimate are taken from the first calculation, so those aren't checked.", "levels_above_valence_band": {"(+4/+3)": {"VASP_eV": 0.38, "dft_eV": 0.41, "difference_as_percent_of_the_gap": 1.0}, "(+1/0)": {"VASP_eV": 1.14, "dft_eV": 1.16, "difference_as_percent_of_the_gap": 0.6}, "(0/−1)": {"VASP_eV": 1.54, "dft_eV": 1.53, "difference_as_percent_of_the_gap": -0.4}, "(−1/−2)": {"VASP_eV": 1.99, "dft_eV": 1.96, "difference_as_percent_of_the_gap": -0.8}}, "formation_energy_from_the_elements_in_mid_gap": {"VASP_eV": 7.48, "dft_eV": 7.51, "difference_as_percent": 0.3}, "search_by_charge": {"+4": "It found no state more than 0.05 eV lower.", "+3": "It found no state more than 0.05 eV lower.", "+1": "It found no state more than 0.05 eV lower.", "0": "It found no state more than 0.05 eV lower.", "−1": "It found no state more than 0.05 eV lower.", "−2": "It found no state more than 0.05 eV lower."}}, "g0w0": {"method": "Our DFT code ran G₀W₀ from r²SCAN, without spin–orbit coupling, on the host's own cell, with a k-mesh of 4×3×4, and on the defect's closed shells, with the supercell's 72 sites and one k-point. A closed shell's quasiparticle gives the level with the atoms held, and our own code corrects that for the cell's size, taking its charge as a point. VASP's energy of the relaxation that follows is added where an electron leaves, and subtracted where one arrives. A level that takes several electrons at once is the mean of its steps. These levels weren't converged in the cell's size or checked against measurements, and a d or f level can depend strongly on the functional from which G₀W₀ starts.", "host's_gap_eV": 4.09, "levels": {"(−1/−2)": {"r²SCAN's_level_as_percent_of_HSE06's_gap": 54, "G₀W₀'s_level_above_its_valence_band_eV": 1.83, "as_percent_of_its_gap": 45, "steps": [{"from_charge": -2, "to_charge": -1, "G₀W₀'s_level_with_the_atoms_held_eV": 1.38, "r²SCAN's_relaxation_energy_eV": 0.53, "change_in_a_larger_supercell_eV": -0.08}]}}}}, "HSE06": {"method": {"name": "HSE06 supercell at one k-point, with the atoms relaxed from where r²SCAN left them after a search in PBEsol, and also from where the other hybrid did, and corrected for its size, with r²SCAN's changes of energy in a larger supercell of 144 atoms", "program": "Our DFT code, after the semilocal runs in VASP 6.6.1, with our own scripts for the search, the relaxations and the size correction", "known_error": "As it's run here, against 18 measured levels of s and p elements on a site (13 in Si or Ge), this method was 0.08 eV off on average, or 9% of the gap (36% at worst), and mostly too high, where guessing mid-gap is 32% off. That passed our mark. The tests of the method as it's run here weren't blind: the calculation, and our rules for which values count, were refined after results on those cases had been seen, though nothing was fitted to them."}, "values": {"host_band_gap_eV": 3.73, "stable_charges": null, "transition_levels": [{"charges": "+4/+3", "above_valence_band_eV": 0.8, "below_conduction_band_eV": 2.93}, {"charges": "+3/+1", "above_valence_band_eV": null, "below_conduction_band_eV": null}, {"charges": "+1/0", "above_valence_band_eV": 1.29, "below_conduction_band_eV": 2.44}, {"charges": "0/-1", "above_valence_band_eV": 1.39, "below_conduction_band_eV": 2.34}, {"charges": "-1/-2", "above_valence_band_eV": 1.84, "below_conduction_band_eV": 1.89}], "capture_of_a_carrier": {"charge_before": -1, "captures": "electron", "zero_phonon_line_eV": 1.89, "relaxation_energy_eV": 0.84, "mean_phonon_energy_meV": 65, "huang_rhys_factor": 12.8, "classical_barrier_to_nonradiative_capture_eV": 0.34, "emission_peak_if_radiative_eV": 1.06, "emission_width_at_300_K_eV": 0.6}}}, "DD-RSH-CAM": {"method": {"name": "DD-RSH-CAM supercell at one k-point, with the atoms relaxed from where r²SCAN left them after a search in PBEsol, and corrected for its size, with r²SCAN's changes of energy in a larger supercell of 144 atoms", "program": "Our DFT code, after the semilocal runs in VASP 6.6.1, with our own scripts for the search, the relaxations and the size correction", "known_error": "As it's run here, against 16 measured levels of s and p elements on a site (13 in Si or Ge), this method was 0.10 eV off on average, or 10% of the gap (42% at worst), and mostly too high, where guessing mid-gap is 31% off. That passed our mark. It gave no value for 2 more. The tests of the method as it's run here weren't blind: the calculation, and our rules for which values count, were refined after results on those cases had been seen, though nothing was fitted to them."}, "values": {"host_band_gap_eV": 4.26, "stable_charges": null, "transition_levels": [{"charges": "+4/+1", "above_valence_band_eV": null, "below_conduction_band_eV": null}, {"charges": "+1/0", "above_valence_band_eV": 1.63, "below_conduction_band_eV": 2.63}, {"charges": "0/-1", "above_valence_band_eV": 1.96, "below_conduction_band_eV": 2.3}, {"charges": "-1/-2", "above_valence_band_eV": 2.42, "below_conduction_band_eV": 1.84}], "capture_of_a_carrier": {"charge_before": 0, "captures": "electron", "zero_phonon_line_eV": 2.3, "relaxation_energy_eV": 0.88, "mean_phonon_energy_meV": 61, "huang_rhys_factor": 14.5, "classical_barrier_to_nonradiative_capture_eV": 0.57, "emission_peak_if_radiative_eV": 1.41, "emission_width_at_300_K_eV": 0.6}}}}, "agreement": "This defect has no settled list of stable charges in r²SCAN, HSE06 or DD-RSH-CAM, so the functionals aren't compared on those, or on whether it has donor or acceptor levels. Of the levels that can be compared, (+4/+3) differs most: r²SCAN and HSE06 put it 10% and 21% of the way up their gaps, and differ by 11% of the gap. Levels that aren't settled in r²SCAN, HSE06 and DD-RSH-CAM are left out of this comparison, and may differ more. These results aren't independent: the hybrids start from r²SCAN's structures and spins, or from each other's, and try no other charge, and r²SCAN takes HSE06's band edges.", "formation_energy_from_the_elements_in_mid_gap": {"about": "The guest comes from its element at 0 K, and any atom that it replaces returns to its own, so no compound limits their chemical potentials. The Fermi level is in the middle of HSE06's gap, and each method has its own lowest charge there. The elements have r²SCAN's structures and magnetic orders in each method, but for weak moments and moves worth under 0.05 eV, and any change that r²SCAN found in a larger supercell is added in each. Unless it's noted otherwise, the r²SCAN and rev-vdW-DF2 values are VASP's, shifted by our DFT code's difference from it on single points in r²SCAN. The HSE06 value comes from the same code and supercells as its levels, with no dispersion forces. The rev-vdW-DF2 value comes from single points in VASP on r²SCAN's structures and spins, at each charge within 0.5 eV of the lowest in r²SCAN. HSE06's and rev-vdW-DF2's formation energies haven't been checked against measurements. The charge in mid-gap is −1 in r²SCAN, −2 in rev-vdW-DF2.", "r²SCAN": {"program": "VASP, shifted towards our DFT code", "charge": -1, "energy_eV": 7.51}, "HSE06": {"no_value": "It isn't settled in this method."}, "rev-vdW-DF2": {"program": "VASP, shifted towards our DFT code", "charge": -2, "energy_eV": 7.16}, "agreement": {"on_the_sign": "they agree", "spread_eV": 0.35, "spread_as_percent_of_the_mean_size": 5}}, "explaining_quantities": {"about": "These are for the first supercell, and the charges that came out stable, except those whose energy is only an estimate. Each functional relaxes from the last one's structure, and stops once it's predicted to gain under 8 meV more (16 in r²SCAN, after its first step), so distances may be a few hundredths of an Å off its own minimum, or still the last one's. One k-point can split bonds that should be equal, by as much as 6% for a soft centre in a narrow gap, and so a splitting of that size doesn't show a real distortion. A guest's move off its site may be false too. Orbitals are Kohn–Sham ones at the supercell's one k-point, which misses the band edges, and count from that functional's own valence-band top with no correction for the cell's charge, so they aren't transition levels. The nearest atoms needn't all be bonded.", "host_band_edges_on_r²SCAN's_structure_with_the_mean_potentials_aligned": {"r²SCAN": {"valence_band_top_eV": 0.0, "conduction_band_bottom_eV": 2.99}, "HSE06": {"valence_band_top_eV": -0.67, "conduction_band_bottom_eV": 3.04}}, "host_static_permittivity_in_r²SCAN_principal_values": [9.7, 9.8, 11.6], "r²SCAN": {"moments_and_shares": "within VASP's atomic spheres", "nearest_atoms_of_the_replaced_atom_Å": {"N": [2.13, 2.13, 2.2, 2.21]}, "by_charge": {"+4": {"is_settled": false, "nearest_atoms_Å": {"N": [2.56, 2.7, 2.78, 2.85, 3.1, 3.16], "Al": [2.73, 2.9, 2.96]}, "guest_off_its_site_Å": 1.79, "largest_move_of_a_host_atom_Å": 2.72, "the_cell's_moment_μB": 0, "highest_filled_orbital": {"eV": 0.96, "percent_on_the_guest": 3}, "lowest_empty_orbital": {"eV": 3.3, "percent_on_the_guest": 15}}, "+3": {"is_settled": false, "nearest_atoms_Å": {"N": [2.47, 2.55, 2.55, 2.55], "Al": [3.05, 3.05], "Y": [3.09, 3.09]}, "guest_off_its_site_Å": 0.44, "largest_move_of_a_host_atom_Å": 0.83, "the_cell's_moment_μB": 1, "moment_on_the_guest_μB": 0.03, "highest_filled_orbital": {"eV": 0.43, "percent_on_the_guest": 2}, "lowest_empty_orbital": {"eV": 1.46, "percent_on_the_guest": 8}}, "+1": {"is_settled": false, "nearest_atoms_Å": {"N": [2.3, 2.48, 2.49, 2.58]}, "guest_off_its_site_Å": 0.31, "largest_move_of_a_host_atom_Å": 0.89, "the_cell's_moment_μB": 1, "moment_on_the_guest_μB": 0.07, "highest_filled_orbital": {"eV": 0.4, "percent_on_the_guest": 2}, "lowest_empty_orbital": {"eV": 1.15, "percent_on_the_guest": 14}}, "0": {"is_settled": false, "nearest_atoms_Å": {"N": [2.27, 2.33, 2.33, 2.4]}, "guest_off_its_site_Å": 0.25, "largest_move_of_a_host_atom_Å": 0.28, "the_cell's_moment_μB": 2, "moment_on_the_guest_μB": 0.13, "highest_filled_orbital": {"eV": 0.45, "percent_on_the_guest": 8}, "lowest_empty_orbital": {"eV": 1.08, "percent_on_the_guest": 14}}, "-1": {"is_settled": false, "nearest_atoms_Å": {"N": [2.26, 2.34, 2.38, 2.4]}, "guest_off_its_site_Å": 0.22, "largest_move_of_a_host_atom_Å": 0.33, "the_cell's_moment_μB": 1, "moment_on_the_guest_μB": 0.07, "highest_filled_orbital": {"eV": 0.56, "percent_on_the_guest": 8}, "lowest_empty_orbital": {"eV": 1.33, "percent_on_the_guest": 14}}, "-2": {"is_settled": false, "nearest_atoms_Å": {"N": [2.33, 2.33, 2.38, 2.38]}, "guest_off_its_site_Å": 0.08, "largest_move_of_a_host_atom_Å": 0.25, "the_cell's_moment_μB": 0, "highest_filled_orbital": {"eV": 0.69, "percent_on_the_guest": 9}, "lowest_empty_orbital": {"eV": 3.85, "percent_on_the_guest": 1}}}}, "HSE06": {"moments_and_shares": "Hirshfeld's and Voronoi's, in our DFT code", "nearest_atoms_of_the_replaced_atom_Å": {"N": [2.12, 2.12, 2.19, 2.21]}, "by_charge": {"+4": {"is_settled": false, "nearest_atoms_Å": {"N": [2.57, 2.71, 2.79, 2.86, 3.11, 3.19], "Al": [2.74, 2.91, 2.96]}, "guest_off_its_site_Å": 1.8, "largest_move_of_a_host_atom_Å": 2.73, "the_cell's_moment_μB": 0, "highest_filled_orbital": {"eV": 1.14, "percent_on_the_guest": 2}, "lowest_empty_orbital": {"eV": 4.12, "percent_on_the_guest": 6}}, "+3": {"is_settled": false, "nearest_atoms_Å": {"N": [2.48, 2.55, 2.55, 2.56], "Al": [3.06, 3.07]}, "guest_off_its_site_Å": 0.43, "largest_move_of_a_host_atom_Å": 0.83, "the_cell's_moment_μB": 1, "moment_on_the_guest_μB": 0.04, "highest_filled_orbital": {"eV": 0.42, "percent_on_the_guest": 2}, "lowest_empty_orbital": {"eV": 2.42, "percent_on_the_guest": 5}}, "+1": {"is_settled": false, "nearest_atoms_Å": {"N": [2.3, 2.48, 2.5, 2.59]}, "guest_off_its_site_Å": 0.3, "largest_move_of_a_host_atom_Å": 0.89, "the_cell's_moment_μB": 1, "moment_on_the_guest_μB": 0.06, "highest_filled_orbital": {"eV": 0.41, "percent_on_the_guest": 1}, "lowest_empty_orbital": {"eV": 2.12, "percent_on_the_guest": 7}}, "0": {"is_settled": false, "nearest_atoms_Å": {"N": [2.28, 2.33, 2.34, 2.4]}, "guest_off_its_site_Å": 0.26, "largest_move_of_a_host_atom_Å": 0.29, "the_cell's_moment_μB": 2, "moment_on_the_guest_μB": 0.12, "highest_filled_orbital": {"eV": 0.47, "percent_on_the_guest": 5}, "lowest_empty_orbital": {"eV": 1.99, "percent_on_the_guest": 6}}, "-1": {"is_settled": false, "nearest_atoms_Å": {"N": [2.27, 2.34, 2.39, 2.4]}, "guest_off_its_site_Å": 0.21, "largest_move_of_a_host_atom_Å": 0.34, "the_cell's_moment_μB": 1, "moment_on_the_guest_μB": 0.07, "highest_filled_orbital": {"eV": 0.56, "percent_on_the_guest": 5}, "lowest_empty_orbital": {"eV": 2.3, "percent_on_the_guest": 7}}, "-2": {"is_settled": false, "nearest_atoms_Å": {"N": [2.33, 2.33, 2.38, 2.39]}, "guest_off_its_site_Å": 0.09, "largest_move_of_a_host_atom_Å": 0.27, "the_cell's_moment_μB": 0, "highest_filled_orbital": {"eV": 0.7, "percent_on_the_guest": 5}, "lowest_empty_orbital": {"eV": 4.61, "percent_on_the_guest": 0}}}}, "DD-RSH-CAM": {"moments_and_shares": "Hirshfeld's and Voronoi's, in our DFT code", "nearest_atoms_of_the_replaced_atom_Å": {"N": [2.12, 2.12, 2.19, 2.21]}, "by_charge": {"+4": {"is_settled": false, "nearest_atoms_Å": {"N": [2.57, 2.7, 2.78, 2.85, 3.12], "Al": [2.74, 2.93, 2.96]}, "guest_off_its_site_Å": 1.77, "largest_move_of_a_host_atom_Å": 2.76, "the_cell's_moment_μB": 0, "highest_filled_orbital": {"eV": 1.24, "percent_on_the_guest": 2}, "lowest_empty_orbital": {"eV": 4.74, "percent_on_the_guest": 5}}, "+1": {"is_settled": false, "nearest_atoms_Å": {"N": [2.3, 2.49, 2.5, 2.59]}, "guest_off_its_site_Å": 0.29, "largest_move_of_a_host_atom_Å": 0.89, "the_cell's_moment_μB": 1, "moment_on_the_guest_μB": 0.06, "highest_filled_orbital": {"eV": 0.45, "percent_on_the_guest": 2}, "lowest_empty_orbital": {"eV": 3.17, "percent_on_the_guest": 7}}, "0": {"is_settled": false, "nearest_atoms_Å": {"N": [2.28, 2.33, 2.34, 2.4]}, "guest_off_its_site_Å": 0.25, "largest_move_of_a_host_atom_Å": 0.29, "the_cell's_moment_μB": 2, "moment_on_the_guest_μB": 0.12, "highest_filled_orbital": {"eV": 0.5, "percent_on_the_guest": 5}, "lowest_empty_orbital": {"eV": 3.02, "percent_on_the_guest": 7}}, "-1": {"is_settled": false, "nearest_atoms_Å": {"N": [2.27, 2.34, 2.39, 2.41]}, "guest_off_its_site_Å": 0.2, "largest_move_of_a_host_atom_Å": 0.33, "the_cell's_moment_μB": 1, "moment_on_the_guest_μB": 0.07, "highest_filled_orbital": {"eV": 0.58, "percent_on_the_guest": 5}, "lowest_empty_orbital": {"eV": 3.36, "percent_on_the_guest": 7}}, "-2": {"is_settled": false, "nearest_atoms_Å": {"N": [2.34, 2.34, 2.39, 2.4]}, "guest_off_its_site_Å": 0.09, "largest_move_of_a_host_atom_Å": 0.27, "the_cell's_moment_μB": 0, "highest_filled_orbital": {"eV": 0.72, "percent_on_the_guest": 5}, "lowest_empty_orbital": {"eV": 5.22, "percent_on_the_guest": 1}}}}}, "structure": {"host": {"relaxed_in": "r²SCAN", "relaxed_by": "our DFT code", "cell": {"a": 11.845, "b": 3.271, "c": 5.736, "beta": 118.34}, "sites": [["Y", "2a", 0, 0, 0], ["Al", "2a", 0.2359, 0, 0.8852], ["Al", "2a", 0.4979, 0, 0.4855], ["Al", "2a", 0.7508, 0, 0.414], ["N", "2a", 0.053, 0, 0.6809], ["N", "2a", 0.3036, 0, 0.2896], ["N", "2a", 0.5731, 0, 0.2669], ["N", "2a", 0.7878, 0, 0.784]], "starting_structure": "an ordered model of a disordered alloy, made by putting other elements into a structure from the Materials Project or the Crystallography Open Database and relaxing it with the learned potential PET-OMat"}, "defect_in_r²SCAN": {"supercell_vectors_Å": [[0.0, -9.812, 0.0], [9.133, 0.0, 5.029], [-8.634, -4.906, 5.067]], "the_16_nearest_atoms_from_the_guest_by_charge_Å": {"+4, not settled": [["N", -2.38, -0.83, 0.48], ["N", -1.5, 0.96, 2.03], ["Al", 2.59, -0.02, 0.86], ["N", -2.06, -0.44, 1.82], ["N", 1.51, -0.05, 2.42], ["Al", -0.44, 2.04, -2.02], ["Al", -0.41, -2.14, -2.01], ["N", 2.62, -1.67, -0.1], ["N", 2.73, 1.6, -0.1], ["Al", 0.31, 1.36, 2.92], ["N", -0.08, 3.19, -0.66], ["N", 1.17, 1.56, -2.66], ["N", -0.13, -3.28, -0.62], ["N", 1.18, -1.67, -2.72], ["Y", -1.57, -2.96, 1.04], ["Y", -1.53, 3.01, 0.98]], "+3, not settled": [["N", -1.91, 0.0, -1.58], ["N", 0.67, 1.73, 1.76], ["N", 1.63, 0.0, -1.97], ["N", 0.67, -1.73, 1.76], ["Al", -1.23, 1.67, 2.24], ["Al", -1.23, -1.67, 2.24], ["Y", 0.3, 3.07, -0.19], ["Y", 0.3, -3.07, -0.19], ["Al", -2.66, 1.7, -0.93], ["Al", -2.66, -1.71, -0.93], ["N", -1.15, 0.0, 3.13], ["Al", 2.53, 1.63, 1.59], ["Al", 2.53, -1.64, 1.59], ["N", -2.79, 1.63, 1.08], ["N", -2.79, -1.64, 1.08], ["Al", -0.92, 0.0, -3.31]], "+1, not settled": [["N", 0.24, -1.89, 1.29], ["N", 1.53, -0.14, -1.94], ["N", -2.06, -0.12, -1.39], ["N", 0.53, 1.62, 1.95], ["Y", 0.21, 2.89, -0.01], ["N", 2.84, -0.21, 1.03], ["Al", -1.34, -1.76, 2.25], ["Al", -1.32, 1.53, 2.44], ["Al", -2.71, 1.56, -0.69], ["Al", 3.11, -0.16, -0.9], ["Al", 2.37, 1.42, 1.71], ["Al", 2.06, -1.75, 1.82], ["Al", -2.65, -1.84, -0.74], ["Al", -1.09, -0.12, -3.17], ["Y", 0.17, -3.44, -0.25], ["N", -1.19, -0.18, 3.27]], "0, not settled": [["N", 0.34, 1.6, 1.57], ["N", 0.31, -1.84, 1.39], ["N", -1.96, -0.17, -1.25], ["N", 1.69, -0.18, -1.69], ["Y", 0.19, 3.08, -0.02], ["Al", -1.25, 1.44, 2.5], ["Al", -2.71, 1.52, -0.59], ["Al", -1.11, -0.18, -3.02], ["Al", -1.16, -1.82, 2.44], ["Al", 3.21, -0.18, -0.61], ["Al", -2.68, -1.87, -0.57], ["Al", 2.12, 1.45, 2.12], ["N", 3.01, -0.17, 1.47], ["Y", 0.19, -3.36, -0.02], ["Al", 1.57, 1.44, -2.61], ["Al", 1.99, -1.78, 2.06]], "-1, not settled": [["N", 0.24, -1.6, 1.58], ["N", 0.2, 1.88, 1.38], ["N", 1.61, 0.21, -1.74], ["N", -2.05, 0.21, -1.22], ["Y", 0.05, -3.04, -0.05], ["Al", -1.37, -1.41, 2.47], ["Al", 3.12, 0.21, -0.64], ["Al", -2.79, -1.41, -0.65], ["N", 2.89, 0.19, 1.44], ["Al", 2.02, -1.42, 2.11], ["Al", -1.33, 0.21, -2.98], ["Al", -1.27, 1.84, 2.41], ["Al", 1.43, -1.4, -2.64], ["Al", 1.88, 1.82, 2.04], ["Al", -2.77, 1.83, -0.63], ["Y", 0.06, 3.38, -0.05]], "-2, not settled": [["N", 0.24, 1.76, 1.51], ["N", 0.24, -1.76, 1.51], ["N", 1.66, 0.0, -1.7], ["N", -2.08, 0.0, -1.16], ["Al", 3.13, 0.0, -0.56], ["Al", -1.33, 0.0, -2.9], ["Y", 0.07, 3.2, 0.05], ["Y", 0.07, -3.21, 0.05], ["Al", -1.25, 1.64, 2.5], ["Al", -1.25, -1.64, 2.5], ["Al", -2.76, 1.62, -0.55], ["Al", -2.76, -1.62, -0.55], ["Al", 1.92, -1.62, 2.13], ["Al", 1.92, 1.62, 2.13], ["N", 2.92, 0.0, 1.53], ["Al", 1.46, 1.62, -2.56]]}}}, "notes": {"on all the methods": ["Charges from +4 to −2 were calculated, in a supercell of 72 atoms whose images lie 9.8 Å apart. There, at one mean-value k-point, away from Γ, VASP relaxed 135 defect structures with PBEsol, and then, with r²SCAN, the best at each charge that the defect held. A relaxation stops, often at its first step in the second functional, once it is predicted to gain under 4 meV more in the first or 8 meV in the second (16 after its first step), and that gain is counted. One that runs out of steps may have up to 50 meV left. The size correction (after Kumagai and Oba) uses a static permittivity of 9.7 to 11.6 by axis. Of the structures in PBEsol, 56 began from random distortions, at charges of +4, +3, +1, 0, −1 and −2, and four of these came to no usable end. Where PBEsol left other forms near the best there, the lowest few were relaxed in r²SCAN too. Last, eleven in PBEsol began from the best structure of a nearby charge, which led to a lower state at a charge of +2 and +1. That stage, with its finds carried to nearby charges, lowered the first supercell's own state by 1.24 eV at +2, 0.62 eV at +1 and 0.09 eV at 0. Since the first supercell's size can decide between close structures, one more of them, at a charge of +4, was relaxed in r²SCAN in a larger one too. For the charge +4 such a structure lies 0.48 eV (13% of HSE06's gap) below the earlier choice there, and 0.54 eV above it in the first supercell. It takes that one's place in both cells. A structure that was replaced didn't go on to the hybrids, in which it could be the lower.", "At a charge of +2 the larger supercell changed the energy by far more than is usual, so the two cells may have relaxed to different structures, and the energies and levels there are less sure.", "Only the nearest neighbours are listed, so longer bonds may be left out.", "Every value leaves out spin–orbit coupling, which in r²SCAN hardly changes the host's gap.", "The host was relaxed with its symmetry kept. On a coarser k-mesh that both codes took, VASP's gap with the supercell's PAW files differs from our DFT code's in HSE06 by −0.021 eV (−0.6%), and in DD-RSH-CAM by −0.032 eV (−0.8%).", "DD-RSH-CAM's share of exact exchange comes from the electronic permittivity in r²SCAN, and wasn't made self-consistent. Fitted to the screening in the random-phase approximation on r²SCAN's bands, its inverse range is 1.39 Å⁻¹.", "The search can still miss a lower structure. In 91 settled defects of a random sample, twelve further random starting structures at each charge that they held lowered the least energy at some Fermi level by over 0.1 eV in 11, in r²SCAN's first supercell. The median of those falls was 0.4 eV (17% of the gap), and the largest 1.9 eV. Counting unstable charges too, 27 of 424 states fell by over 0.1 eV. This record's values include no such further random structures.", "At a charge of 0, the search's last stage replaced its earlier state, for a gain of under 0.5 eV. That earlier state could still be the lower in a larger supercell or a hybrid.", "To scale any error here, 0.1 eV is 2.7% of this crystal's gap in HSE06. The tests and other runs of ours that the methods' notes cite mostly used earlier builds of the programs."], "on r²SCAN": ["Aligned by the mean electrostatic potential, HSE06's valence-band top lies 0.67 eV below r²SCAN's, and its conduction-band bottom 0.05 eV above r²SCAN's, whose gap is 2.99 eV with the supercell's settings. Unless it is said below, a deep level stays put while those edges move, so its depth changes by that edge's shift.", "With r²SCAN, VASP also relaxed the states that are stable or nearly so in a larger supercell, of 144 atoms whose images lie 12.4 Å apart, and corrected them likewise. That changed their energies by +0.23 eV at +4, +0.33 eV at +3, +1.08 eV at +2, +0.47 eV at +1, −0.01 eV at 0, −0.02 eV at −1, +0.01 eV at −1 with the hole trapped, −0.04 eV at −1 with the hole trapped in another way and −0.10 eV at −2. The results include those changes, while the structures and the relaxation that follows a capture are the first cell's. Any other charge takes the change of the nearest one that was repeated without a trapped carrier, or of that one's earlier structure where the larger cell chose another. Counting from the valence-band top, and with the structures that the larger cell chose, the first cell alone gave (+4/+3) at 0.28 eV; (+3/+2) at 0.45 eV; (+2/+1) at 1.21 eV; (+1/−1) at 1.59 eV; (−1/−2) at 2.07 eV. Not all of that is settled. A still larger cell might move (+1/0) by up to as much again, either way.", "At a charge of −2, it has 4 N at 2.33 to 2.38 Å, where Y had 4 N at 2.12 to 2.21 Å. At a charge of −1, with one unpaired electron and 64% of the atoms' spin on one N, it has 4 N at 2.26 to 2.40 Å, where Y had 4 N at 2.12 to 2.21 Å. At a charge of 0, with two unpaired electrons and 64% of the atoms' spin on two N, it has 4 N at 2.27 to 2.40 Å, where Y had 4 N at 2.12 to 2.21 Å, and lies 0.3 Å off the site. At a charge of +1, with one unpaired electron and 65% of the atoms' spin on one N, it has 4 N at 2.30 to 2.58 Å, where Y had 4 N at 2.12 to 2.21 Å, and lies 0.3 Å off the site, and one N atom has moved 0.9 Å away from the defect's site, and two N have formed a bond of 1.55 Å. At a charge of +3, with one unpaired electron and 56% of the atoms' spin on one N, it has 4 N at 2.47 to 2.55 Å, where Y had 4 N at 2.12 to 2.21 Å, and lies 0.4 Å off the site, and 2 N atoms have moved 0.8 Å away from the defect's site, and two N have formed a bond of 1.56 Å.", "At a charge of +2 it or the atoms near it can rearrange, but the best such structure that was found misses being stable by 0.30 eV where it comes nearest: it has 4 N at 2.32 to 2.54 Å and 1 Al at 2.60 Å, where Y had 4 N at 2.12 to 2.21 Å (of which 1 N is now 4.24 Å away), and lies 1.7 Å off the site, and one Al atom has moved 1.3 Å away from the defect's site, and two N have formed a bond of 1.27 Å.", "These energies put the crystal 276 meV per atom above its competing phases of other formulas, so it is taken as level with them, which narrows the chemical potentials' range or fixes them.", "At a charge of −2 the defect can capture a hole from the valence-band top, which frees 1.99 eV. The atoms then move, by 2.1 amu^½ Å in mass-weighted distance, and give 0.53 eV to phonons, so the emission peaks at 1.46 eV. Of that relaxation, 0.19 eV is the correction for the cell's size, mostly for the ions' polarisation beyond it. The motion and its forces are only those within the cell. The two states' parabolas cross 0.99 eV up, which is the classical barrier to capture without light. Any error in HSE06's gap passes into these energies. With the atoms held, the captured hole's level lies near its band as the supercell's own run has that, which needn't be at the edge from which these energies count. So it may be mixed with that band's states, which would weaken the forces, and the phonons' energy, the Huang–Rhys factor and any emission's width aren't settled. The hole is taken from its band's edge, though by this method it first traps itself in this crystal, by perhaps 0.18 eV, which would lower the zero-phonon line by as much. In our tests of an earlier version of this method in GaN, emission peaks were 0.15 to 0.9 eV too low, or 4 to 26% of its gap.", "The closed shell at a charge of +2 came out unstable beside a stable open one, from whose structure it may not have been started. So a lower form or spin of it may have been missed, and its energy and levels aren't settled.", "These numbers aren't settled, and are only for information. The charges that came out stable are +4, +3, +1, 0, −1 and −2. With the Fermi level at the valence-band top, the formation energy came out at 3.19 eV at a charge of +2. Counted from the valence-band top, the runs put the level (+3/+1) at 0.90 eV.", "N₂ is taken as no richer than at 1000 K and 1 bar, and all else is at 0 K. No growth is in equilibrium with so unstable a crystal. ", "The size correction reaches 2.4 eV in the first supercell, so the energy at a charge of +4 is less sure. The level (+4/+3) lies inside r²SCAN's own valence band, and would leave the gap if it moved with that edge to HSE06's. Its structure at a charge of +4 isn't described here, and may differ by bonds that are broken or made. HSE06 often makes so wide a gap too narrow, by a few tenths of an eV or, in the widest, by over 2 eV, so levels may lie further from one edge or both than is given, and one just inside the true gap may be missed. The edges' error also passes into the formation energies of charged states, and of those with a shallow or localised carrier.", "The chemical potentials rest on energies at 0 K in r²SCAN, by our DFT code, of the elements, the host and any competing phases, each relaxed within its symmetry and searched for lower magnetic states in small cells. Those phases were picked from lists of known and predicted crystals by earlier calculations and learned potentials' estimates, so one may have been missed. Unmeasured cells that seem to be only the host with a little of the guest weren't counted."], "on HSE06": ["Our DFT code then relaxed the perfect cell and ten of the defect's structures in HSE06, on the same lattice. The perfect cell's atoms moved by up to 0.01 Å, which gained 0.02 eV, and the defect's structures were given the same moves beforehand. The valence-band top and the gap of 3.73 eV are HSE06's by our DFT code for the crystal's own cell, whose atoms were relaxed likewise, but on a k-mesh and with its symmetry kept. That widened the gap by 0.02 eV.", "The study in r²SCAN has these doubts. The closed shell at a charge of +2 came out unstable beside a stable open one, from whose structure it may not have been started. So a lower form or spin of it may have been missed, and its energy and levels aren't settled. The hybrid started only from its structures and what those became in the other hybrid, so a level beside a charge of +2 isn't settled here either.", "At each structure's end our DFT code searched for a lower electronic state, with the net spin free. The atoms were held in that search, so it can miss a state that is lower only once they have moved. For the states that count it found none more than 0.03 eV lower.", "At a charge of +2 the defect was also relaxed from the structure and spin that it has in DD-RSH-CAM, which gave no clearly lower state that it holds tightly.", "With r²SCAN, VASP also relaxed the states that are stable or nearly so in a larger supercell, of 144 atoms whose images lie 12.4 Å apart, and corrected them likewise. That changed their energies by +0.23 eV at +4, +0.33 eV at +3, +1.08 eV at +2, +0.47 eV at +1, −0.01 eV at 0, −0.02 eV at −1 and −0.10 eV at −2. HSE06 wasn't run in that cell, and its energies at those charges are given the same changes. A still larger cell might move a level by up to as much again, either way. Any other charge takes the change of the nearest one that was repeated without a trapped carrier, or of that one's earlier structure where the larger cell chose another. Where its own hole is spread and not trapped, that state takes the change of the one without it.", "As the Fermi level rises through the gap, the defect's charge seems to go from +4 to +3, then +1, then 0, then −1, then −2. (+4/+3) lies 0.80 eV above the valence-band top and 2.93 eV below the conduction-band bottom. (+3/+1) isn't settled, and came out 0.89 eV above the valence-band top and 2.84 eV below the conduction-band bottom. It takes more than one electron at once, but there the charge +2 lies 0.10 eV higher, so near that a negative U isn't shown. (+1/0) lies 1.29 eV above the valence-band top and 2.44 eV below the conduction-band bottom. (0/−1) lies 1.39 eV above the valence-band top and 2.34 eV below the conduction-band bottom. (−1/−2) lies 1.84 eV above the valence-band top and 1.89 eV below the conduction-band bottom.", "Counting from the valence-band top, the study from r²SCAN's energies, in HSE06's gap of 3.71 eV on r²SCAN's structure, has (+4/+3) at 0.37 eV; (+3/+1) at 0.90 eV; (+1/0) at 1.14 eV; (0/−1) at 1.54 eV; (−1/−2) at 1.99 eV. Not all of that study's levels are settled.", "At a charge of −2, it has 4 N at 2.33 to 2.39 Å, where Y had 4 N at 2.12 to 2.21 Å. At a charge of −1, with one unpaired electron and 67% of the atoms' spin on one N, it has 4 N at 2.27 to 2.40 Å, where Y had 4 N at 2.12 to 2.21 Å. At a charge of 0, with two unpaired electrons and 67% of the atoms' spin on two N, it has 4 N at 2.28 to 2.40 Å, where Y had 4 N at 2.12 to 2.21 Å, and lies 0.3 Å off the site. At a charge of +1, with one unpaired electron and 68% of the atoms' spin on one N, it has 4 N at 2.30 to 2.59 Å, where Y had 4 N at 2.12 to 2.21 Å, and lies 0.3 Å off the site, and one N atom has moved 0.9 Å away from the defect's site, and two N have formed a bond of 1.55 Å. At a charge of +3, with one unpaired electron and 59% of the atoms' spin on one N, it has 4 N at 2.48 to 2.56 Å, where Y had 4 N at 2.12 to 2.21 Å, and lies 0.4 Å off the site, and 2 N atoms have moved 0.8 Å away from the defect's site, and two N have formed a bond of 1.56 Å.", "At a charge of +2 it can rearrange, but the best such structure that was found misses being stable by 0.10 eV where it comes nearest: it has 4 N at 2.32 to 2.52 Å and 1 Al at 2.61 Å, where Y had 4 N at 2.12 to 2.21 Å (of which 1 N is now 4.23 Å away), and lies 1.7 Å off the site, and one Al atom has moved 1.3 Å away from the defect's site, and two N have formed a bond of 1.25 Å.", "The defect's own relaxation in HSE06 gained 0.04 eV at +4, 0.02 eV at +3, 0.05 eV at +2, 0.01 eV at +1, 0.01 eV at 0, 0.01 eV at −1 and 0.01 eV at −2.", "At a charge of −1 the defect can capture an electron from the conduction-band bottom, which frees 1.89 eV. The atoms then move, by 2.1 amu^½ Å in mass-weighted distance, and give 0.84 eV to phonons, so the emission peaks at 1.06 eV. Of that relaxation, 0.20 eV is the correction for the cell's size, mostly for the ions' polarisation beyond it. The motion and its forces are only those within the cell. By the forces that set off that motion, the phonons' mean energy is 65 meV, and so the Huang–Rhys factor is 13. That makes the band 0.55 eV wide at half its height in the cold, and 0.60 eV at 300 K. The two states' parabolas cross 0.34 eV up, which is the classical barrier to capture without light. Any error in HSE06's gap passes into these energies. Stiff modes rule the phonons' mean energy, so the Huang–Rhys factor is a lower bound. This hybrid's light, as it's calculated here, wasn't checked against measurement.", "The charge 0 is stable by only 0.05 eV, which is within this method's error, so it may not be stable at all. HSE06 often makes so wide a gap too narrow, by a few tenths of an eV or, in the widest, by over 2 eV, so levels may lie further from one edge or both than is given, and one just inside the true gap may be missed.", "The search can miss holes that are trapped on separate anions, and the hybrid was given a further start for them only where its notes say so, on one choice of atoms. So a state with several holes may lie lower than any here, by some tenths of an eV or more, which would move or add levels on the valence band's side."], "on DD-RSH-CAM": ["Our DFT code then relaxed the perfect cell and nine of the defect's structures in DD-RSH-CAM, on the same lattice. The perfect cell's atoms moved by up to 0.01 Å, which gained 0.03 eV, and the defect's structures were given the same moves beforehand. The valence-band top and the gap of 4.26 eV are DD-RSH-CAM's by our DFT code for the crystal's own cell, whose atoms were relaxed likewise, but on a k-mesh and with its symmetry kept. That widened the gap by 0.04 eV. DD-RSH-CAM's share of exact exchange falls from 100% at short range to 20% at long range, which is the inverse of the crystal's electronic permittivity, and is half way between at 0.3 Å.", "The study in r²SCAN has these doubts. The closed shell at a charge of +2 came out unstable beside a stable open one, from whose structure it may not have been started. So a lower form or spin of it may have been missed, and its energy and levels aren't settled. The hybrid started only from its structures, so a level beside a charge of +2 isn't settled here either.", "At each structure's end our DFT code searched for a lower electronic state, with the net spin free. The atoms were held in that search, so it can miss a state that is lower only once they have moved. At a charge of +2 the state that counts is that search's, with opposed moments and no net spin, and lies 0.15 eV below the state with two unpaired electrons from which the search began, which is part of its gain on relaxing.", "With r²SCAN, VASP also relaxed the states that are stable or nearly so in a larger supercell, of 144 atoms whose images lie 12.4 Å apart, and corrected them likewise. That changed their energies by +0.23 eV at +4, +0.33 eV at +3, +1.08 eV at +2, +0.47 eV at +1, −0.01 eV at 0, −0.02 eV at −1 and −0.10 eV at −2. DD-RSH-CAM wasn't run in that cell, and its energies at those charges are given the same changes. A still larger cell might move a level by up to as much again, either way. Any other charge takes the change of the nearest one that was repeated without a trapped carrier, or of that one's earlier structure where the larger cell chose another. Where its own hole is spread and not trapped, that state takes the change of the one without it.", "As the Fermi level rises through the gap, the defect's charge seems to go from +4 to +1, then 0, then −1, then −2. (+4/+1) isn't settled, and came out 1.28 eV above the valence-band top and 2.98 eV below the conduction-band bottom. It takes more than one electron at once, but there the charge +3 lies 0.03 eV higher and +2 lies 0.09 eV higher, so near that a negative U isn't shown. (+1/0) lies 1.63 eV above the valence-band top and 2.63 eV below the conduction-band bottom. (0/−1) lies 1.96 eV above the valence-band top and 2.30 eV below the conduction-band bottom. (−1/−2) lies 2.42 eV above the valence-band top and 1.84 eV below the conduction-band bottom.", "Counting from the valence-band top, the study from r²SCAN's energies, in HSE06's gap of 3.7 eV, has (+4/+3) at 0.37 eV; (+3/+1) at 0.90 eV; (+1/0) at 1.14 eV; (0/−1) at 1.54 eV; (−1/−2) at 1.99 eV. That puts (+4/+3) 3.34 eV, (+3/+1) 2.81 eV, (+1/0) 2.57 eV, (0/−1) 2.17 eV and (−1/−2) 1.72 eV below HSE06's conduction-band bottom. Not all of that study's levels are settled.", "At a charge of −2, it has 4 N at 2.34 to 2.40 Å, where Y had 4 N at 2.12 to 2.21 Å. At a charge of −1, with one unpaired electron and 71% of the atoms' spin on one N, it has 4 N at 2.27 to 2.41 Å, where Y had 4 N at 2.12 to 2.21 Å. At a charge of 0, with two unpaired electrons and 71% of the atoms' spin on two N, it has 4 N at 2.28 to 2.40 Å, where Y had 4 N at 2.12 to 2.21 Å, and lies 0.3 Å off the site. At a charge of +1, with one unpaired electron and 71% of the atoms' spin on one N, it has 4 N at 2.30 to 2.59 Å, where Y had 4 N at 2.12 to 2.21 Å, and lies 0.3 Å off the site, and one N atom has moved 0.9 Å away from the defect's site, and two N have formed a bond of 1.55 Å. At a charge of +4, it has 5 N at 2.57 to 3.12 Å and 3 Al at 2.74 to 2.96 Å, where Y had 4 N at 2.12 to 2.21 Å (of which 1 N is now 3.52 Å away), and lies 1.8 Å off the site, and one N atom has moved 2.8 Å off its site, and two N have formed a bond of 1.40 Å.", "At a charge of +2 it can rearrange, but the best such structure that was found misses being stable by 0.09 eV where it comes nearest: it has 4 N at 2.32 to 2.51 Å and 1 Al at 2.62 Å, where Y had 4 N at 2.12 to 2.21 Å (of which 1 N is now 4.21 Å away), and lies 1.6 Å off the site, and one Al atom has moved 1.3 Å away from the defect's site, and two N have formed a bond of 1.24 Å.", "The defect's own relaxation in DD-RSH-CAM gained 0.10 eV at +4, 0.05 eV at +3, 0.23 eV at +2, 0.03 eV at +1, 0.02 eV at 0, 0.02 eV at −1 and 0.02 eV at −2.", "At a charge of 0 the defect can capture an electron from the conduction-band bottom, which frees 2.30 eV. The atoms then move, by 3.7 amu^½ Å in mass-weighted distance, and give 0.88 eV to phonons, so the emission peaks at 1.41 eV. Of that relaxation, 0.21 eV is the correction for the cell's size, mostly for the ions' polarisation beyond it. The motion and its forces are only those within the cell. By the forces that set off that motion, the phonons' mean energy is 61 meV, and so the Huang–Rhys factor is 15. That makes the band 0.55 eV wide at half its height in the cold, and 0.60 eV at 300 K. The two states' parabolas cross 0.57 eV up, which is the classical barrier to capture without light. Any error in DD-RSH-CAM's gap passes into these energies. Stiff modes rule the phonons' mean energy, so the Huang–Rhys factor is a lower bound. This hybrid's light, as it's calculated here, wasn't checked against measurement.", "The search can miss holes that are trapped on separate anions, and the hybrid was given a further start for them only where its notes say so, on one choice of atoms. So a state with several holes may lie lower than any here, by some tenths of an eV or more, which would move or add levels on the valence band's side.", "This K has no valence electron left to give once the defect's charge is −2, so at +4 the further holes are on the host's atoms."]}, "run_times": ["HSE06 single point, with a search for lower states, in our DFT code, 2 runs (72 atoms): 74 to 175 s each on 8 vCPUs (AMD EPYC).", "HSE06 relaxation, with a search for lower states, in our DFT code, 11 runs (72 atoms): 117 to 1,811 s each on 8 vCPUs (AMD EPYC, Intel Xeon).", "HSE06 band edges of the host in our DFT code (8 atoms): 15 s on 16 vCPUs (AMD EPYC).", "HSE06 relaxation of the host's own cell in our DFT code (8 atoms): 34 s on 8 vCPUs (AMD EPYC).", "HSE06 band edges of the host in our DFT code (8 atoms): 35 s on 8 vCPUs (Intel Xeon).", "DD-RSH-CAM single point, with a search for lower states, in our DFT code, 2 runs (72 atoms): 261 to 1,170 s each on 8 vCPUs (AMD EPYC, Intel Xeon).", "DD-RSH-CAM relaxation, with a search for lower states, in our DFT code, 11 runs (72 atoms): 179 to 2,466 s each on 8 vCPUs (AMD EPYC, Intel Xeon).", "DD-RSH-CAM band edges of the host in our DFT code (8 atoms): 25 s on 16 vCPUs (AMD EPYC).", "DD-RSH-CAM relaxation of the host's own cell in our DFT code (8 atoms): 42 s on 8 vCPUs (AMD EPYC).", "DD-RSH-CAM band edges of the host in our DFT code (8 atoms): 39 s on 8 vCPUs (AMD EPYC).", "HSE06 single point of a reference in our DFT code, 2 runs (1 to 2 atoms): 30 to 66 s each on 8 vCPUs (AMD EPYC, Intel Xeon).", "r²SCAN single point, with a search for lower states, in our DFT code, 7 runs (72 atoms): 29 to 212 s each on 8 vCPUs (AMD EPYC, Intel Xeon).", "r²SCAN single point of a reference in our DFT code, 2 runs (1 to 2 atoms): 5 to 10 s each on 8 vCPUs (AMD EPYC, Intel Xeon).", "G₀W₀ of the host in our DFT code (8 atoms): 34 s on 16 vCPUs (Intel Xeon).", "G₀W₀ of a doped supercell in our DFT code, 2 runs (72 atoms): 38 to 42 s each on 16 vCPUs (AMD EPYC, Intel Xeon)."]}